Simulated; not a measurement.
{"material": "amorphous Al₆₇Si₁₈Bi₁₅ oxide", "nominal_atomic_percent": {"Al": 25.87, "Bi": 5.79, "O": 61.39, "Si": 6.95}, "how_its_cells_were_made": "The learned potential PET-MAD-S 1.6 cooled 6 melts of about 101 atoms (starting temperature 3200 to 3400 K) at 71 to 76 K/ps, with its pressure corrected to DFT's, to 45% of their starting temperature, and then to 300 K in a few ps. VASP, in r²SCAN+rVV10 without spin, then relaxed each glass's atoms and volume at 0 K. Springs kept the hot anions from pairing. So fast a quench leaves more disorder than a real glass has, and the composition may really crystallise or unmix.", "cell": "Number 3 of 6. One cell's values scatter about the glass's.", "atoms_in_the_cell": {"Al": 26, "Bi": 6, "O": 62, "Si": 7}, "structure": {"method": "A learned potential's quench, last relaxed in r²SCAN+rVV10 by our DFT code.", "cubic_cell_side_angstrom": 10.799, "positions_angstrom": {"Al": [[9.75, 2.53, 7.84], [2.58, 7.27, 0.83], [5.88, 4.84, 7.38], [5.16, 10.78, 8.49], [6.84, 2.32, 9.26], [4.1, 2.39, 8.47], [0.16, 3.35, 0.79], [6.79, 6.14, 3.21], [2.53, 4.71, 10.04], [4.27, 4.92, 1.94], [2.91, 4.64, 7.0], [6.82, 5.36, 10.15], [8.87, 8.38, 1.85], [9.85, 0.53, 2.32], [4.4, 9.85, 0.41], [0.11, 5.59, 6.95], [6.59, 1.78, 6.51], [10.06, 5.0, 9.55], [4.6, 5.83, 4.69], [7.42, 10.73, 0.65], [1.64, 0.54, 0.82], [0.82, 8.97, 2.97], [9.29, 7.27, 4.6], [5.88, 7.82, 1.23], [3.52, 2.26, 0.67], [8.26, 2.72, 0.74]], "Bi": [[2.86, 1.02, 5.96], [6.14, 2.52, 3.41], [1.47, 5.88, 4.0], [4.04, 7.56, 8.34], [8.53, 10.45, 8.39], [5.87, 9.22, 4.94]], "O": [[10.62, 4.59, 2.13], [3.86, 0.78, 7.74], [1.65, 7.62, 2.25], [2.96, 2.95, 7.21], [8.12, 8.0, 5.65], [8.62, 5.88, 3.61], [4.1, 8.15, 0.87], [5.97, 4.7, 4.01], [5.93, 8.06, 6.99], [3.1, 7.1, 4.92], [9.98, 8.27, 3.27], [6.94, 3.61, 10.45], [5.8, 7.1, 4.4], [4.47, 5.23, 6.36], [3.88, 9.45, 6.0], [9.77, 0.84, 3.99], [9.9, 1.97, 1.39], [4.49, 3.2, 1.74], [7.86, 1.03, 10.05], [6.5, 0.16, 7.39], [4.17, 9.16, 3.55], [5.71, 3.06, 7.69], [9.37, 7.69, 0.35], [7.75, 2.04, 5.16], [5.65, 6.01, 1.76], [9.65, 3.55, 4.28], [9.51, 3.52, 10.43], [8.49, 5.87, 9.74], [3.47, 0.47, 0.97], [5.3, 1.42, 9.58], [4.56, 9.51, 9.47], [7.99, 2.27, 7.84], [1.71, 2.32, 1.03], [3.4, 3.16, 9.94], [6.7, 7.19, 10.55], [5.23, 1.59, 5.33], [10.47, 6.56, 5.59], [7.31, 7.76, 2.39], [7.22, 1.47, 1.59], [0.06, 6.55, 8.49], [1.4, 0.13, 7.18], [2.8, 5.46, 8.51], [1.52, 4.97, 6.05], [1.83, 7.71, 10.14], [0.08, 9.29, 8.77], [10.38, 1.13, 8.8], [6.01, 9.72, 1.07], [8.75, 10.12, 1.7], [3.13, 5.56, 0.7], [1.62, 9.28, 4.46], [0.84, 4.6, 10.39], [1.67, 0.12, 9.96], [10.2, 4.25, 7.9], [8.01, 3.92, 2.14], [0.66, 10.45, 1.98], [7.29, 5.71, 6.82], [5.56, 5.46, 8.95], [7.87, 9.36, 10.08], [10.22, 2.02, 6.26], [3.45, 5.09, 3.5], [2.08, 8.02, 7.58], [8.25, 7.83, 8.26]], "Si": [[0.79, 0.02, 8.63], [3.11, 8.74, 4.71], [8.22, 7.64, 9.96], [7.4, 7.31, 6.95], [0.99, 7.89, 8.76], [9.38, 2.07, 4.93], [9.27, 4.45, 3.0]]}}, "density": {"method": "The volume that VASP's r²SCAN+rVV10 gave after the learned potential's quench.", "known_error": "It was 4% from the measured density (root mean square) in 45 oxide glasses and dense films.", "g_per_cm3": 4.15}, "thermal_conductivity": {"method": "Calculated by the harmonic theory of Allen and Feldman, in r²SCAN+rVV10 without spin, by our plane-wave PAW DFT code. That relaxed the cell's atoms again at its volume, to 0.003 eV/Å, and found its force constants by perturbation theory, at 500 eV and Γ. They were interpolated to 4×4×4 wavevectors, with the long-ranged forces of the Born charges. A mode's diffusivity sums its couplings to the others by the heat flux, and we gave that sum's delta function a Gaussian's standard deviation of 1.4 meV, which is four spacings of the lower half of the modes. The modes have Bose–Einstein statistics, and the structure is frozen at every temperature. Anharmonicity, the long free paths of sound waves, any electrons' heat and a film's interfaces are left out.", "known_error": "It usually reads low, and it failed its check on films. For about 55 bulk oxide glasses at room temperature, it gave a median 0.8 of the measured value, and 0.65 to 1.1 for eight in ten. About a quarter of those were measured as diffusivities, which we multiplied by our own heat capacities. For 19 oxide and nitride films the median was 0.8 too, but that range was 0.5 to 1.6, and it predicted the changes between one laboratory's films no better than assuming none. In–Zn and In–Ga–Zn oxides read 0.45 to 0.75, and no oxide of Hf or Zr could be checked. Other temperatures are nearly unchecked, and the cold values can be much lower still, as Si₃N₄'s was at 100 K.", "at_300_k_w_per_m_k": 0.962, "along_x_y_and_z_at_300_k_w_per_m_k": [0.88, 1.07, 0.933], "by_temperature_w_per_m_k": {"100 K": 0.381, "150 K": 0.592, "200 K": 0.754, "250 K": 0.874, "300 K": 0.962, "400 K": 1.08, "500 K": 1.14, "600 K": 1.18}}, "dielectric_response": {"method": "Perturbation theory in r²SCAN+rVV10 by our DFT code, on a shifted 2×2×2 mesh, with the ions' part from the harmonic modes at Γ. One soft mode can dominate that part in a cell.", "known_error": "These weren't themselves checked against measurements. In 356 oxide cells both constants were a median 2% above those of a method in VASP, whose static constant erred by about 25% against measured oxides. That one was 1.6 to 1.8 times too high for five of nine films with much La or Zr, and only 0.4 to 0.6 of the four highest measured constants, those of Nb₂O₅, SrTa₂O₆, LaLuO₃ and a bismuth borate.", "electronic_dielectric_constant": 3.09, "static_dielectric_constant": 11.2, "mean_born_charges_e": {"Al": 2.78, "Bi": 3.87, "O": -1.9, "Si": 3.2}}, "run_times": ["r²SCAN+rVV10 relaxation, perturbation theory with a field and Allen–Feldman sums in our DFT code (101 atoms): 420 s on 16 vCPUs (AMD EPYC)."]}